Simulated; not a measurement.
{"formula": "KZnNpS3", "space_group": "Cmcm", "property": "band gap", "method": {"name": "HSE06, without phonons or spin–orbit coupling", "program": "dft", "known_error": "We have no test on such magnets, and in our tests on four magnetic dioxides of actinides HSE06 missed the measured gap by 0.3 eV on average."}, "notes": ["The least direct gap is taken within one spin.", "Spin–orbit coupling, which is left out, splits a partly filled f shell, and may change this gap markedly.", "Coordinates of k are in the reciprocal axes of the conventional cell.", "The remaining notes are on the crystal's structure and ground state.", "A partly filled 5f shell has several states in r²SCAN, and a calculation can end in one that is up to 0.1 eV per atom above the lowest, with another gap and another ranking of the magnetic orders.", "The ground state's moments on neptunium are the spins alone, without the orbital moments that spin–orbit coupling brings. The real moments on neptunium, and their order, may be quite different, or they may vanish.", "r²SCAN puts the filled 5f levels of neptunium too high and the empty ones too low, so the real gap may be much wider than r²SCAN's.", "r²SCAN+rVV10 can choose the wrong magnetic order, or give one to a crystal that really has none."], "caution": "Some of these results are doubtful; see the notes after them.", "values": {"band_gap_eV": 1.69, "gap_type": "indirect", "valence_top_at": "Γ", "conduction_bottom_at": "zone-boundary point k = (0, 1, 0)", "least_direct_gap_eV": 1.78, "least_direct_gap_at": "zone-boundary point k = (0, 1, 0)", "band_gap_with_spin_orbit_eV": null}, "structure": {"cell": {"a": 4.049, "b": 13.792, "c": 10.805}, "sites": [["K", "4c", 0, 0.2566, 0.25], ["Zn", "4c", 0, 0.5391, 0.25], ["Np", "4a", 0, 0, 0], ["S", "4c", 0, 0.9376, 0.25], ["S", "8f", 0, 0.371, 0.5716]], "relaxed_in": "r²SCAN+rVV10", "starting_structure": "a calculated one from the Alexandria database"}, "ground_state": {"method": "r²SCAN+rVV10", "program": "dft", "energy_above_hull_meV_per_atom": 41, "band_gap_eV": 0.73, "band_gap_with_spin_orbit_eV": 0.56, "magnetic_order": "ferromagnetic", "kind_of_order_is_decided_in_this_method": false}, "notes_on_the_results": {"notes": ["Both edges belong to the majority spin.", "HSE06's state is the lower of two that were found with the d or f orbitals filled differently, by 17 meV per atom.", "HSE06 with spin–orbit coupling isn't set up here for magnets. The change that the coupling makes in r²SCAN+rVV10 would leave a gap of 1.52 eV, but what it does to this partly filled shell there needn't hold in HSE06.", "The remaining notes are on the crystal's structure and ground state.", "The magnetic order is undecided, since the lowest states are too close to rank with confidence.", "The gap depends on the order: in r²SCAN+rVV10 and on the same k-points, another state, with opposed spins and no net moment, has a gap that is 0.08 eV wider.", "A run with spin–orbit coupling can settle in several states, so it was started both afresh and from the saved density of a run without the coupling. The start from the density gives the values with the coupling, since it ended 173 meV per Np atom below the fresh start, which had no gap, or one under 0.05 eV. These starts can't rule out a still lower state. Each run that read the density was on the DFT code, and its time includes a repeat of the run that saved it."]}, "run_times": {"this_property": ["HSE06 single point with band energies, 2 runs (12 atoms, 24 k-points, bands at 4 k-points, spin-polarised): 3.1 to 7.6 min each on 16 vCPUs (Intel Xeon).", "PBEsol+U single point, 2 runs (12 atoms, 12 k-points, spin-polarised): 24 s to 1.9 min each on 4 vCPUs (Intel Xeon).", "PBEsol+U search for the lowest filling of the orbitals (12 atoms, 12 k-points, spin-polarised, light settings): 5.8 min on 4 vCPUs (Intel Xeon).", "Together these used 3.4 vCPU-hours."]}}